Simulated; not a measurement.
{"material": "amorphous SiO₂/largely crystalline HfO₂ with an oxide layer of 75% Rb and 25% Y", "family": "dipole layers between amorphous silica and largely crystalline hafnia", "design": {"dopant": "Rb", "codopant": "Y", "share": 25}, "added_cations_1e14_per_cm2": {"Rb": 5.44, "Y": 1.81}, "method": "Learned potentials made this structure. NEP89 quenched the two films, and PET-MAD relaxed them, and then, with every mass set to 25 u, melted the middle of the stack at 5000 K, held it at 3200 K for 4.5 ps, cooled it to 1400 K in 9 ps and then to 100 K, and relaxed it. r²SCAN at 500 eV (PAW, Γ point, dipole correction) then relaxed it for up to 12 steps, towards 0.12 eV/Å. Atoms tagged 0 stayed where the potentials put them, and those tagged 2 moved as one body. The undoped stacks' and crystalline oxides' values were calculated beforehand in the DFT code, with the same PAW files. A threshold shift is the vacuum step of a blank, which is the same stack with a layer of HfO₂, less this stack's.", "check_against_measurements": "This method missed its check: for six elements, differences between mean shifts were 0.32 V off, where 0.25 was allowed and predicting no change gives 0.44. That supports a large change's direction, and not its size. The other quantities are unchecked. No measured shift was compared for Rb. Measured with Y alone, in other stacks: −0.14 V for 0.1 nm of its oxide, and −0.22 V for 0.7 nm (Zheng et al., IEEE Transactions on Electron Devices, 2022).", "limits": "There is no silicon channel, gate metal or fixed charge, and the layer was put at the interface by hand. The potentials have no explicit long-range electrostatics. PET-MAD's energies favour large dipoles more than r²SCAN's do, so it probably exaggerates differences between layers. The slab's free faces can set its gap. The melt's height is fixed by an assumed volume for each oxide, which the added thickness mostly repeats.", "note": "This is one small glass. Its step scatters from glass to glass by 0.6 to 1.2 V, depending on the layer, so only the mean of many is a prediction. A state's shares are as the DFT code divides it among the atoms, and another division would give other shares.", "zero_of_the_shifts": "The blank only adds HfO₂ to HfO₂, which should shift nothing, yet its vacuum step lies 0.26 ± 0.05 V from that of the stack with no layer, for an unknown cause. So the zero of these shifts is unsure by about that much, and those from the blank were mostly more negative than the measured ones.", "threshold_shift_of_all_cells_V": {"mean": -1.668, "standard_error": 0.107, "cells": 122, "mean_from_the_stack_with_no_layer": -1.406}, "r2SCAN": {"vacuum_step_hafnia_less_silica_eV": 0.819, "slab_gap_eV": 3.373, "highest_filled_state_shares": {"O": 0.95, "Si": 0.0, "Hf": 0.04, "Rb": 0.0, "Y": 0.0}, "lowest_empty_state_shares": {"O": 0.66, "Si": 0.2, "Hf": 0.0, "Rb": 0.09, "Y": 0.04}, "threshold_shift_V": -2.049, "largest_force_left_eV_per_angstrom": 0.253, "dopants": {"Rb": {"effective_coordination_number": 5.85, "oxygen_bond_angstrom": 3.006, "share_of_its_oxygens_on_Si": 0.52, "share_of_its_oxygens_on_Hf": 0.48}, "Y": {"effective_coordination_number": 4.24, "oxygen_bond_angstrom": 2.177, "share_of_its_oxygens_on_Si": 0.25, "share_of_its_oxygens_on_Hf": 0.75}}, "Si_O_Si_bridges": 46, "oxygens_on_one_Si": 4, "O_O_bonds": 0}, "structure_from_the_learned_potentials": {"cell_angstrom": [10.5, 10.5, 29.0], "elements": "O Si O O Si Si O O O O O Si O Si O Si O O Si O O O O Si Si O Si O Si O Si O O O Si Si O O Si O O O Si O Si O Si Si Si O O O Si Si O O O Si O O O O O O O Si O O O O O O O O O Hf Hf O O O O O O O O Hf O O O O O O O Hf O O O O O O Hf Hf O O O O Hf O Hf Hf O O O Hf Hf O O O O Hf O O O Hf O Hf O O O Hf Hf Hf O Hf O Hf O Hf Hf Hf Hf O O Hf Rb O Rb Y O Rb O O Rb O Y O Rb Rb", "tags": "10000011001001100010110110111100101010111001000100110000111000100000101021221112222212211222121221111221111112211112122111212222222222111122111111111111111111", "positions_angstrom": [[8.331, 9.456, 9.476], [5.124, 1.172, 6.07], [5.323, 3.706, 8.408], [8.865, 1.651, 5.773], [7.66, 2.62, 6.292], [10.136, 1.412, 6.743], [8.413, 0.771, 12.506], [3.993, 0.452, 10.21], [8.237, 4.099, 6.04], [4.528, 6.225, 8.414], [0.041, 8.468, 12.022], [8.641, 9.618, 7.9], [7.549, 8.554, 5.048], [4.693, 2.82, 13.124], [1.423, 4.703, 11.637], [0.167, 6.698, 8.434], [8.772, 8.165, 7.198], [3.753, 8.69, 8.875], [2.953, 10.059, 9.313], [9.89, 0.076, 7.622], [9.949, 4.155, 10.0], [5.807, 4.011, 13.3], [0.75, 8.021, 7.638], [9.62, 7.348, 11.384], [1.273, 9.666, 11.868], [2.434, 0.303, 7.934], [7.202, 8.798, 10.428], [8.022, 7.772, 11.422], [2.477, 3.679, 10.888], [3.37, 4.521, 9.843], [5.025, 7.752, 8.459], [9.002, 6.321, 5.23], [6.196, 1.816, 10.116], [10.246, 2.674, 7.772], [9.665, 1.431, 11.884], [6.013, 2.256, 8.605], [0.557, 0.601, 12.198], [3.163, 4.462, 7.011], [0.005, 2.71, 9.41], [9.552, 5.813, 12.05], [6.216, 9.827, 11.159], [3.552, 1.296, 5.69], [1.809, 5.321, 6.709], [2.371, 9.24, 12.885], [9.44, 5.14, 6.258], [1.423, 5.681, 8.262], [2.34, 0.419, 6.324], [10.316, 4.418, 11.592], [8.935, 7.883, 5.59], [7.305, 10.165, 7.176], [1.702, 9.667, 10.256], [9.913, 3.074, 12.38], [4.047, 4.688, 8.403], [1.264, 8.144, 6.089], [5.156, 1.198, 7.708], [0.493, 4.634, 5.988], [6.239, 7.806, 9.543], [5.376, 0.724, 11.028], [9.678, 1.59, 10.205], [9.471, 5.82, 7.736], [0.996, 1.225, 5.918], [10.416, 8.448, 5.185], [5.629, 7.234, 14.382], [2.024, 6.709, 5.842], [6.22, 2.295, 5.58], [6.49, 9.203, 6.127], [7.465, 2.416, 7.896], [5.609, 8.139, 6.983], [10.128, 7.085, 9.871], [2.268, 9.375, 5.802], [1.575, 2.674, 9.943], [5.518, 10.246, 5.393], [4.353, 5.052, 23.902], [0.791, 3.219, 18.278], [6.838, 10.301, 22.134], [8.313, 3.301, 23.521], [5.131, 3.303, 19.747], [8.935, 6.666, 15.051], [5.048, 7.045, 18.297], [1.588, 3.298, 22.135], [4.356, 8.55, 23.898], [6.835, 3.302, 22.138], [9.56, 3.31, 21.934], [4.356, 1.551, 23.898], [8.201, 7.207, 19.1], [5.723, 5.052, 22.428], [4.313, 10.303, 21.941], [4.14, 5.237, 16.056], [3.362, 4.523, 19.496], [1.588, 6.798, 22.137], [1.913, 1.546, 23.948], [9.608, 1.553, 23.887], [5.108, 2.676, 17.905], [0.474, 5.048, 22.42], [6.961, 5.241, 16.1], [7.167, 8.552, 23.949], [1.912, 5.046, 23.95], [9.117, 1.642, 18.399], [2.118, 6.871, 19.263], [5.802, 1.446, 20.342], [10.007, 10.48, 19.342], [0.478, 8.547, 22.418], [4.309, 6.803, 21.943], [5.611, 5.18, 20.365], [6.925, 7.931, 16.821], [10.464, 7.226, 17.598], [1.878, 3.172, 19.822], [0.502, 9.979, 17.73], [6.69, 8.512, 18.745], [0.478, 1.547, 22.417], [7.168, 1.55, 23.948], [3.324, 1.814, 19.75], [8.044, 10.013, 19.018], [4.336, 10.487, 19.835], [9.364, 3.402, 19.312], [1.913, 8.549, 23.949], [0.166, 8.587, 20.148], [6.837, 6.801, 22.139], [1.59, 10.299, 22.132], [10.117, 6.702, 19.55], [5.585, 10.274, 18.228], [5.361, 8.581, 20.333], [9.606, 5.054, 23.894], [7.049, 1.387, 18.216], [9.608, 8.55, 23.889], [8.314, 6.799, 23.522], [4.308, 3.306, 21.943], [9.561, 6.802, 21.933], [7.166, 5.051, 23.952], [3.058, 3.297, 23.527], [8.314, 10.3, 23.519], [5.725, 1.55, 22.427], [9.564, 10.302, 21.933], [3.06, 10.297, 23.525], [7.316, 3.203, 19.249], [4.81, 7.002, 16.239], [0.394, 1.65, 20.327], [4.018, 6.447, 19.852], [3.06, 6.797, 23.527], [5.726, 8.552, 22.426], [1.753, 8.356, 17.958], [2.864, 9.588, 19.0], [3.013, 8.005, 16.424], [8.383, 6.459, 16.938], [1.367, 4.928, 16.347], [9.207, 5.024, 18.192], [0.044, 9.019, 14.931], [7.169, 5.86, 14.046], [3.474, 3.169, 12.025], [6.784, 10.272, 14.402], [7.002, 1.762, 16.336], [0.325, 4.867, 20.318], [3.486, 6.837, 12.681], [5.241, 1.386, 12.468], [5.574, 3.483, 15.985], [4.164, 2.459, 14.583], [3.19, 0.698, 16.457], [7.421, 5.167, 9.594]]}, "structure_after_r2SCAN": {"cell_angstrom": [10.5, 10.5, 29.0], "elements": "O Si O O Si Si O O O O O Si O Si O Si O O Si O O O O Si Si O Si O Si O Si O O O Si Si O O Si O O O Si O Si O Si Si Si O O O Si Si O O O Si O O O O O O O Si O O O O O O O O O Hf Hf O O O O O O O O Hf O O O O O O O Hf O O O O O O Hf Hf O O O O Hf O Hf Hf O O O Hf Hf O O O O Hf O O O Hf O Hf O O O Hf Hf Hf O Hf O Hf O Hf Hf Hf Hf O O Hf Rb O Rb Y O Rb O O Rb O Y O Rb Rb", "tags": "10000011001001100010110110111100101010111001000100110000111000100000101021221112222212211222121221111221111112211112122111212222222222111122111111111111111111", "positions_angstrom": [[8.338, 9.459, 9.47], [5.124, 1.172, 6.07], [5.323, 3.706, 8.408], [8.865, 1.651, 5.773], [7.66, 2.62, 6.292], [10.136, 1.412, 6.743], [8.315, 0.828, 12.567], [4.002, 0.457, 10.146], [8.237, 4.099, 6.04], [4.528, 6.225, 8.414], [0.162, 8.429, 12.047], [8.641, 9.618, 7.9], [7.549, 8.554, 5.048], [4.574, 2.735, 13.036], [1.375, 4.69, 11.591], [0.167, 6.698, 8.434], [8.772, 8.165, 7.198], [3.753, 8.69, 8.875], [2.937, 10.05, 9.311], [9.89, 0.076, 7.622], [9.851, 4.175, 9.98], [5.672, 3.936, 13.092], [0.75, 8.021, 7.638], [9.668, 7.371, 11.398], [1.282, 9.736, 11.866], [2.434, 0.303, 7.934], [7.217, 8.769, 10.408], [8.065, 7.797, 11.419], [2.401, 3.644, 10.839], [3.348, 4.464, 9.821], [5.025, 7.752, 8.459], [9.002, 6.321, 5.23], [6.198, 1.818, 10.113], [10.246, 2.674, 7.772], [9.56, 1.441, 11.881], [6.013, 2.256, 8.605], [0.454, 0.612, 12.158], [3.163, 4.462, 7.011], [-0.1, 2.72, 9.411], [9.562, 5.833, 12.045], [6.214, 9.804, 11.104], [3.552, 1.296, 5.69], [1.809, 5.321, 6.709], [2.522, 9.487, 12.773], [9.44, 5.14, 6.258], [1.423, 5.681, 8.262], [2.34, 0.419, 6.324], [10.267, 4.429, 11.558], [8.935, 7.883, 5.59], [7.305, 10.165, 7.176], [1.66, 9.715, 10.229], [9.845, 3.093, 12.349], [4.047, 4.688, 8.403], [1.264, 8.144, 6.089], [5.156, 1.198, 7.708], [0.493, 4.634, 5.988], [6.257, 7.774, 9.528], [5.373, 0.686, 10.983], [9.548, 1.613, 10.2], [9.471, 5.82, 7.736], [0.996, 1.225, 5.918], [10.416, 8.448, 5.185], [5.25, 7.07, 14.272], [2.024, 6.709, 5.842], [6.22, 2.295, 5.58], [6.49, 9.203, 6.127], [7.465, 2.416, 7.896], [5.609, 8.139, 6.983], [10.176, 7.113, 9.88], [2.268, 9.375, 5.802], [1.472, 2.668, 9.907], [5.518, 10.246, 5.393], [3.989, 4.761, 23.715], [0.537, 2.885, 18.066], [6.474, 10.01, 21.948], [7.948, 3.01, 23.335], [4.783, 3.022, 19.556], [8.596, 6.745, 14.908], [4.674, 6.797, 18.18], [1.224, 3.007, 21.949], [3.991, 8.259, 23.712], [6.471, 3.011, 21.952], [9.196, 3.019, 21.747], [3.992, 1.26, 23.712], [7.944, 6.972, 18.883], [5.359, 4.761, 22.242], [3.949, 10.012, 21.755], [4.017, 4.944, 15.969], [2.996, 4.239, 19.286], [1.224, 6.507, 21.951], [1.549, 1.255, 23.762], [9.244, 1.262, 23.701], [4.848, 2.391, 17.712], [0.11, 4.757, 22.234], [6.923, 4.938, 15.855], [6.803, 8.261, 23.763], [1.548, 4.755, 23.764], [8.794, 1.338, 18.206], [1.718, 6.595, 19.012], [5.457, 1.158, 20.135], [9.651, 10.181, 19.232], [0.113, 8.256, 22.232], [3.945, 6.512, 21.757], [5.23, 4.903, 20.167], [6.548, 7.604, 16.682], [10.157, 6.959, 17.396], [1.539, 2.876, 19.674], [0.134, 9.736, 17.581], [6.361, 8.199, 18.607], [0.114, 1.256, 22.231], [6.804, 1.259, 23.762], [2.991, 1.527, 19.516], [7.705, 9.731, 18.853], [3.998, 10.174, 19.642], [9.042, 3.111, 19.11], [1.549, 8.258, 23.763], [-0.168, 8.311, 19.977], [6.473, 6.51, 21.953], [1.226, 10.008, 21.946], [9.873, 6.404, 19.373], [5.26, 9.957, 18.051], [5.02, 8.31, 20.164], [9.242, 4.762, 23.708], [6.715, 1.067, 18.103], [9.244, 8.259, 23.703], [7.95, 6.508, 23.336], [3.944, 3.015, 21.757], [9.196, 6.511, 21.747], [6.802, 4.76, 23.765], [2.694, 3.006, 23.341], [7.95, 10.008, 23.333], [5.361, 1.259, 22.241], [9.2, 10.011, 21.747], [2.696, 10.006, 23.338], [7.014, 2.927, 19.075], [4.508, 6.757, 16.144], [0.04, 1.371, 20.136], [3.624, 6.157, 19.69], [2.696, 6.506, 23.341], [5.362, 8.26, 22.24], [1.398, 8.12, 17.689], [2.536, 9.282, 18.779], [2.674, 7.659, 16.185], [8.184, 6.289, 16.777], [1.236, 4.774, 16.318], [8.953, 4.764, 18.028], [-1.587, 10.23, 15.228], [6.916, 5.858, 13.947], [3.334, 3.038, 11.967], [5.208, 9.991, 14.526], [6.754, 1.344, 16.186], [0.013, 4.547, 20.126], [2.604, 6.857, 13.268], [5.177, 1.322, 12.413], [5.503, 3.234, 15.87], [4.052, 2.324, 14.482], [2.324, 1.074, 16.598], [6.948, 4.807, 10.503]]}, "run_times": ["melt and quench of 2 cells with the learned potential PET-MAD, 64 runs (158 atoms): 3,027 to 5,849 s each on 4 vCPUs (AMD EPYC).", "r²SCAN relaxation, 123 runs (158 atoms): 144 to 1,060 s each on 16 vCPUs (AMD EPYC, Intel Xeon).", "HSE06 single point, 4 runs (158 atoms): 428 to 952 s each on 16 vCPUs (AMD EPYC, Intel Xeon)."]}